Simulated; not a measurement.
{"formula": "Sr2TiIrO6", "space_group": "C2/m", "property": "phonon spectrum", "method": {"name": "harmonic phonons by finite displacements in r²SCAN", "program": "The DFT code for the forces and phonopy 4.13 for the interpolation, with our own scripts for the force constants and sums", "known_error": "In our tests on crystals that r²SCAN makes magnetic metals, the highest optical frequency at Γ, without any longitudinal shift, was typically 4% from the measured one and at worst 19% (12 crystals), but it gave a stable ferromagnet (hcp Co) a large imaginary mode in two programs."}, "notes": ["The force constants are from frozen waves at 8 distinct wavevectors, on a superlattice that is at least 11 Å across. The softest waves were calculated again with more k-points.", "Its magnetic state has less symmetry than its space group, as has any distortion that comes with it, which can split modes, and where it makes two kinds of one named point, the softer is listed.", "The electrons are smeared by 0.15 eV, which weakens any anomaly that comes from the Fermi surface.", "The sums over the modes are given whether or not the crystal survives to each temperature, and leave out anharmonicity, thermal expansion, the electrons' part and the spins' part.", "The k-points can move a metal's low modes far: in our tests a denser mesh raised one by half in one metal, and made a large imaginary one real in another.", "The spectrum is that of this magnetic state, and weak moments that the real metal lacks could hide an instability.", "An instability that the Fermi surface causes between the calculated wavevectors could be missed, as could a weak one to a uniform strain.", "The Debye temperature is that of a Debye spectrum with the same mean frequency, and can lie far from the usual one, which rests on the sound waves.", "The dispersion's lines are in the reciprocal axes of the conventional cell, and run from Γ up to the wave that doubles the primitive cell. A point with * is interpolated, which is least sure for the lowest branches, and can make a real mode imaginary. The moments make some equivalent directions unlike. Each line is only one of those, and its indices don't say which.", "Wavevectors q are in the reciprocal axes of the conventional cell.", "The values leave out spin–orbit coupling.", "The remaining notes are on the crystal's structure and ground state.", "Without a U, r²SCAN can turn an insulating oxide or halide with moments into a metal.", "r²SCAN can give a metal moments that are too large, or that the real one lacks, and can choose the wrong order."], "caution": "Some of these results are doubtful; see the notes after them.", "values": {"has_imaginary_modes": false, "highest_frequency_cm-1": 813, "optical_frequencies_at_gamma_cm-1": [30, 40, 110, 129, 131, 134, 136, 139, 145, 294, 296, 309, 313, 314, 317, 334, 335, 338, 388, 394, 396, 585, 590, 592, 641, 643, 813], "frequencies_at_zone_boundary_cm-1": {"q = (1, 0, 0)": [26, 96, 109, 110, 116, 121, 127, 131, 146, 163, 242, 256, 262, 266, 284, 314, 319, 321, 331, 332, 373, 377, 421, 430, 567, 579, 579, 585, 589, 783], "q = (1/2, 1/2, 1/2)": [63, 100, 104, 108, 110, 112, 129, 131, 156, 164, 249, 252, 255, 271, 273, 318, 318, 322, 326, 334, 375, 376, 419, 431, 569, 578, 584, 585, 601, 782], "q = (0, 0, 1/2)": [95, 97, 102, 111, 112, 122, 149, 161, 179, 193, 200, 202, 240, 261, 288, 290, 301, 310, 311, 320, 346, 390, 400, 437, 598, 603, 615, 615, 619, 792], "q = (1, 0, 1/2)": [95, 96, 105, 107, 109, 125, 152, 159, 185, 192, 198, 201, 240, 263, 290, 294, 300, 301, 312, 320, 349, 393, 397, 437, 599, 609, 610, 615, 619, 792], "q = (1/2, 1/2, 0)": [98, 99, 105, 109, 111, 124, 151, 161, 184, 190, 198, 216, 254, 260, 289, 292, 297, 302, 314, 322, 346, 394, 398, 432, 595, 606, 610, 617, 618, 791]}, "dispersion_cm-1": {"(ζ, 0, 0)": {"ζ = 0": [0, 0, 0, 30, 40, 110, 129, 131, 134, 136, 139, 145, 294, 296, 309, 313, 314, 317, 334, 335, 338, 388, 394, 396, 585, 590, 592, 641, 643, 813], "ζ = 1/2*": [28, 77, 82, 116, 121, 124, 128, 135, 140, 156, 171, 202, 265, 273, 295, 303, 305, 309, 327, 328, 379, 388, 396, 408, 593, 596, 604, 631, 633, 806], "ζ = 1": [26, 96, 109, 110, 116, 121, 127, 131, 146, 163, 242, 256, 262, 266, 284, 314, 319, 321, 331, 332, 373, 377, 421, 430, 567, 579, 579, 585, 589, 783]}, "(0, ζ, 0)": {"ζ = 0": [0, 0, 0, 30, 40, 110, 129, 131, 134, 136, 139, 145, 294, 296, 309, 313, 314, 317, 334, 335, 338, 388, 394, 396, 585, 590, 592, 641, 643, 813], "ζ = 1/2*": [80, 88, 105, 117, 123, 124, 128, 151, 161, 180, 201, 204, 271, 274, 282, 293, 301, 315, 321, 354, 356, 383, 414, 418, 579, 581, 591, 604, 609, 783], "ζ = 1": [26, 96, 109, 110, 116, 121, 127, 131, 146, 163, 242, 256, 262, 266, 284, 314, 319, 321, 331, 332, 373, 377, 421, 430, 567, 579, 579, 585, 589, 783]}, "(0, 0, ζ)": {"ζ = 0": [0, 0, 0, 30, 40, 110, 129, 131, 134, 136, 139, 145, 294, 296, 309, 313, 314, 317, 334, 335, 338, 388, 394, 396, 585, 590, 592, 641, 643, 813], "ζ = 1/4*": [59, 62, 104, 112, 118, 123, 125, 130, 131, 145, 148, 174, 278, 295, 297, 300, 306, 311, 328, 328, 341, 388, 397, 418, 592, 594, 599, 631, 635, 802], "ζ = 1/2": [95, 97, 102, 111, 112, 122, 149, 161, 179, 193, 200, 202, 240, 261, 288, 290, 301, 310, 311, 320, 346, 390, 400, 437, 598, 603, 615, 615, 619, 792]}}, "density_of_states": {"bin_width_cm-1": 50, "percent_of_modes": [0, 7, 20, 9, 4, 13, 14, 7, 6, 0, 0, 10, 7, 0, 0, 3, 0]}, "mean_frequency_cm-1": 313, "mean_frequency_by_element_cm-1": {"Sr": 123, "Ti": 284, "Ir": 202, "O": 400}, "debye_temperature_of_the_mean_frequency_K": 601, "widest_gap_cm-1": 135, "branch_groups": [{"branches": 24, "range_cm-1": [0, 437], "kinetic_energy_percent": {"O": 51, "Sr": 25, "Ti": 12, "Ir": 12}}, {"branches": 5, "range_cm-1": [567, 644], "kinetic_energy_percent": {"O": 97}}, {"branches": 1, "range_cm-1": [779, 813], "kinetic_energy_percent": {"O": 98}}], "zero_point_energy_meV_per_atom": 58.3, "vibrational_free_energy_meV_per_atom": {"50 K": 58, "100 K": 56, "200 K": 45, "298 K": 26, "600 K": -70, "1000 K": -254}, "vibrational_entropy_J_per_K_mol_atoms": {"50 K": 1.5, "100 K": 5.9, "200 K": 14.9, "298 K": 22.3, "600 K": 37.8, "1000 K": 50.0}, "isochoric_heat_capacity_J_per_K_mol_atoms": {"50 K": 3.7, "100 K": 9.4, "200 K": 16.7, "298 K": 20.1, "600 K": 23.5, "1000 K": 24.4}, "isochoric_specific_heat_at_298_K_J_per_g_K": 0.393, "mean_on_site_force_constant_N_per_m": {"Sr": 87, "Ti": 244, "Ir": 643, "O": 182}, "rms_displacement_along_one_axis_at_298_K_Å": {"Sr": 0.085, "Ti": 0.061, "Ir": 0.049, "O": 0.092}, "rms_displacement_along_one_axis_at_0_K_Å": {"Sr": 0.041, "Ti": 0.038, "Ir": 0.024, "O": 0.059}, "rms_displacement_by_axis_at_298_K_Å": {"Sr": {"a": 0.084, "b": 0.086, "c": 0.083}, "Ti": {"a": 0.061, "b": 0.061, "c": 0.06}, "Ir": {"a": 0.049, "b": 0.049, "c": 0.048}, "O": {"a": 0.09, "b": 0.095, "c": 0.091}}}, "structure": {"cell": {"a": 9.602, "b": 5.538, "c": 5.563, "beta": 125.4}, "sites": [["Sr", "4i", 0.2498, 0, 0.7505], ["Ti", "2a", 0, 0, 0], ["Ir", "2d", 0, 0.5, 0.5], ["O", "4i", 0.2474, 0, 0.2802], ["O", "8j", 0.0167, 0.2477, 0.7695]], "relaxed_in": "r²SCAN", "starting_structure": "a calculated one, made by putting other elements into a structure from the Materials Project or the Crystallography Open Database and relaxing it with the learned potential PET-OMat"}, "ground_state": {"method": "r²SCAN", "program": "dft", "energy_above_hull_meV_per_atom": 0, "magnetic_order": "ferromagnetic"}, "notes_on_the_results": {"notes": ["The zone's boundary is listed only where a wave doubles the cell. The softest mode there has 75% of its kinetic energy on O and 25% on Sr. O moves furthest.", "It's calculated as a metal, without LO–TO splitting, so if the real crystal has a gap, the top of each band of modes may be too low.", "The forces are those of its calculated ferromagnetic order at 0 K.", "The remaining notes are on the crystal's structure and ground state.", "The crystal's relaxation began in space group P-1 with 10 atoms in the primitive cell, and ended within 0.03 Å of the higher symmetry of space group C2/m.", "The moments vanish in a run with spin–orbit coupling, so the magnetic order that is given may exist only without it."]}, "run_times": {"this_property": ["r²SCAN single point, 170 runs (spin-polarised): from 36 s (10 atoms, 10×10×10 k-mesh) to 16 min (20 atoms, 500 k-points) on 16 vCPUs, summing to 8.3 h.", "phonopy, phonon spectrum and thermal properties from given force constants (10 atoms): 2 s on 4 vCPUs (Intel Xeon).", "phonopy, phonon density of states from given force constants (10 atoms): 2 s on 4 vCPUs (Intel Xeon).", "phonopy, phonon dispersion from given force constants (10 atoms): 1 s on 4 vCPUs (Intel Xeon).", "Together these used 133 vCPU-hours."]}}